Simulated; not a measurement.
{"material": "amorphous Fe₅₆B₂₂P₂₂", "nominal_atomic_percent": {"B": 22.0, "Fe": 56.0, "P": 22.0}, "how_its_cells_were_made": "The learned potential PET-OMat-S 1.0 cooled 4 melts of about 100 atoms (starting temperature 2000 to 2300 K) at 56 to 64 K/ps, with its pressure corrected to DFT's, to 45% of their starting temperature, and then to 300 K in a few ps. VASP, in r²SCAN at one k-point, with collinear spin from a ferromagnetic start, then relaxed each glass's atoms and volume at 0 K. So fast a quench leaves more disorder than a real glass has, and the composition may really crystallise or unmix.", "cell": "Number 2 of 4. One cell's values scatter about the glass's.", "atoms_in_the_cell": {"B": 22, "Fe": 56, "P": 22}, "structure": {"method": "A learned potential's quench, relaxed in r²SCAN by VASP.", "cubic_cell_side_angstrom": 10.186, "positions_angstrom": {"B": [[4.11, 4.03, 5.72], [8.72, 7.84, 9.84], [5.84, 4.31, 8.09], [0.64, 7.8, 7.02], [7.04, 2.73, 5.23], [9.34, 5.94, 3.27], [9.34, 6.11, 9.26], [8.6, 1.17, 7.53], [0.65, 9.38, 2.62], [2.95, 6.37, 4.18], [8.63, 5.36, 6.2], [8.86, 2.81, 4.74], [4.35, 4.54, 9.0], [4.83, 0.25, 2.8], [7.95, 5.7, 2.24], [5.75, 1.69, 2.83], [5.19, 2.63, 5.88], [0.94, 0.07, 8.97], [1.59, 5.8, 5.31], [10.07, 7.74, 3.04], [7.65, 6.59, 9.41], [3.36, 5.58, 5.63]], "Fe": [[4.19, 3.08, 7.63], [7.86, 5.03, 8.09], [0.64, 4.64, 9.62], [0.68, 0.41, 0.82], [3.61, 5.23, 0.47], [2.18, 1.48, 7.78], [4.96, 8.45, 2.54], [3.73, 7.47, 9.1], [6.65, 2.37, 7.35], [10.11, 9.8, 7.05], [8.84, 3.31, 6.7], [0.26, 1.75, 5.76], [4.46, 5.59, 7.27], [7.68, 2.18, 3.33], [1.65, 8.23, 5.04], [7.91, 4.65, 4.22], [7.22, 6.76, 5.69], [2.77, 4.34, 4.2], [1.34, 8.01, 1.43], [0.1, 4.4, 4.99], [7.05, 7.41, 1.09], [1.32, 0.69, 3.81], [2.43, 6.87, 6.88], [2.81, 10.0, 1.97], [4.44, 7.34, 5.11], [6.11, 8.96, 6.46], [0.48, 8.01, 9.2], [9.58, 9.35, 4.23], [4.42, 0.69, 6.88], [8.95, 9.85, 9.2], [5.39, 3.53, 4.0], [3.13, 2.14, 5.38], [8.82, 7.41, 7.64], [5.75, 3.16, 9.78], [9.51, 4.0, 2.34], [0.33, 5.63, 7.36], [6.82, 8.53, 9.01], [5.18, 1.07, 0.92], [2.2, 9.16, 7.75], [3.68, 9.74, 4.4], [8.12, 0.88, 5.5], [7.02, 10.01, 2.74], [9.76, 6.9, 5.16], [10.08, 1.85, 8.75], [5.7, 1.0, 4.76], [9.05, 9.01, 1.49], [5.8, 5.91, 9.45], [8.39, 1.72, 0.82], [3.61, 1.99, 2.97], [6.33, 4.52, 6.12], [5.97, 5.18, 1.91], [7.94, 7.53, 3.36], [1.83, 3.74, 1.78], [7.95, 4.72, 0.36], [1.16, 6.15, 3.26], [9.55, 6.51, 1.19]], "P": [[2.6, 5.54, 8.63], [5.88, 5.83, 4.11], [2.91, 7.92, 3.06], [1.6, 5.84, 1.1], [8.34, 8.73, 5.89], [6.87, 0.23, 7.8], [7.02, 9.89, 0.51], [4.76, 7.03, 0.88], [6.14, 8.7, 4.35], [3.95, 1.64, 9.29], [0.28, 2.69, 0.62], [1.28, 2.86, 3.75], [4.11, 8.39, 7.08], [2.41, 9.13, 10.02], [8.11, 2.88, 8.98], [9.35, 0.84, 2.82], [2.62, 1.81, 0.93], [6.64, 3.04, 1.67], [0.89, 3.36, 7.48], [6.16, 6.98, 7.55], [2.03, 0.18, 5.88], [3.94, 4.21, 2.38]]}}, "density": {"method": "The volume that VASP's r²SCAN gave after the learned potential's quench.", "known_error": "Against 31 measured amorphous metals it was 3% high on average, and its root-mean-square error in a change was 9%.", "g_per_cm3": 6.36}}